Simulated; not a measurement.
{"material": "amorphous Ge₄₆S₃₅Se₁₉", "family": "infrared chalcogenide glasses", "design": {"base": "Ge", "second": "Se", "second_percent": 19, "third": "S", "third_percent": 35, "fourth": null, "fourth_percent": 0}, "nominal_atomic_percent": {"Ge": 46.0, "S": 35.0, "Se": 19.0}, "method": "One cell of this glass, which learned potentials quenched from the melt and DFT then relaxed. One cell's values scatter about the glass's. The melts were cooled under a load, which was chosen to bring six trial glasses near their measured densities. So fast a quench leaves more disorder than a real glass has, and the composition may really crystallise or unmix. VASP then calculated the cells in r²SCAN+rVV10 at one k-point, without spin. A cell counts as relaxed if no force is over 0.15 eV/Å. A learned potential proposes how the ions follow a strain or a field, and directions in which it slides are pinned. That can leave one cell's modulus a fifth too high. The moduli are Voigt's averages, an upper bound. Neighbours are counted within 0.4 Å of the sum of their covalent radii but not across four-membered rings, and their means are over the atoms. The mean bond length averages each kind of bond's median. The formation energy is from the elements' crystals and molecules, whose runs had their own cutoff and k-meshes, with no correction. The electrons' responses are plain r²SCAN's. The spectrum is of independent electrons on a finer mesh, with the empty bands raised by HSE06's shift. Tauc's line is fitted where α is 100,000 to 400,000 per cm. The index is at 1550 nm, from that spectrum alone. The index leaves out the defects' absorption, below the Tauc gap or under 0.25 eV in r²SCAN. A nearly gapless cell's index can be a fifth from the others'.", "check_against_measurements": {"summary": "Against measurements on chalcogenide films and glasses, this method's mean error, and its root-mean-square error in a change, were: density 3% low and 4% (32 cases, and 1 with no value); Young's modulus 14% low and 20% (32 cases); index 7% high and 11% (18 cases); dielectric constant κ 4% high and 24% (8 cases, and 2 with no value); Tauc gap 22% low and 29% (27 cases). Over amorphous materials of all sorts, they were 1% high and 2% for 50 bond lengths, and 1% high and 13% for 53 coordination numbers. Between like materials the Tauc gap did no better than predicting no change. There were too few cases to judge dielectric constant κ. No formation energy or thermal conductivity was compared.", "properties": {"density": {"bar": "met", "least_change_taken_as_resolved": "10%"}, "Young's modulus": {"bar": "missed, with an error in a change of 20%, against a bar of 13% and 44% for predicting no change", "least_change_taken_as_resolved": "22%"}, "refractive index": {"bar": "missed, with an error in a change of 11%, against a bar of 3.5% and 22% for predicting no change", "least_change_taken_as_resolved": "13%"}, "mean bond length": {"bar": "missed, with an error in a change of 2.7% among films, against a bar of 2% and 22% for predicting no change", "least_change_taken_as_resolved": "4%"}, "mean coordination number": {"bar": "missed, with an error in a change of 13% (15% among films), against a bar of 10% and 69% for predicting no change", "least_change_taken_as_resolved": "17%"}}, "failed": {"Tauc gap, between like materials": "an error in a change of 29%, against a bar of 9% and 24% for predicting no change"}}, "atoms_in_the_cell": {"Ge": 46, "S": 35, "Se": 19}, "density_g_per_cm3": 3.96, "youngs_modulus_gpa": 28.326, "mean_coordination": 2.88, "mean_bond_length_angstrom": 2.398, "formation_energy_ev_per_atom": -0.173, "static_dielectric_constant": 17.859, "refractive_index": 3.127, "tauc_gap_ev": 0.907, "bulk_modulus_gpa": 22.473, "shear_modulus_gpa": 10.98, "electronic_dielectric_constant": 9.366, "hse06_gap_between_levels_at_gamma_ev": 1.08, "failures": [], "structure_from_the_learned_potential": {"cubic_cell_side_angstrom": 13.584, "positions_angstrom": {"Ge": [[2.493, 6.984, 3.592], [11.03, 1.154, 3.581], [7.172, 7.547, 7.446], [8.803, 12.033, 0.434], [0.18, 4.694, 1.114], [5.895, 9.287, 13.102], [1.052, 12.741, 3.237], [6.82, 3.668, 4.993], [9.894, 12.695, 6.633], [12.483, 7.845, 9.121], [0.117, 4.282, 5.033], [4.091, 1.315, 12.361], [10.193, 12.86, 10.882], [6.245, 6.147, 5.534], [0.855, 11.471, 6.412], [7.856, 11.57, 3.478], [10.128, 4.938, 3.786], [10.846, 3.397, 0.093], [1.948, 1.881, 2.615], [13.122, 9.086, 3.426], [6.762, 12.18, 10.961], [12.518, 0.85, 8.791], [8.418, 0.833, 1.394], [5.348, 11.715, 2.883], [0.689, 9.878, 0.23], [0.87, 8.404, 11.758], [3.321, 4.708, 2.85], [2.033, 12.951, 9.556], [10.685, 6.445, 6.748], [6.196, 1.833, 9.296], [9.12, 4.767, 8.101], [2.279, 7.883, 8.764], [2.26, 1.802, 9.35], [0.724, 5.253, 10.437], [6.382, 11.008, 6.461], [9.073, 3.957, 11.799], [6.545, 3.504, 11.469], [2.008, 12.183, 11.917], [9.812, 9.068, 9.952], [3.634, 8.088, 5.701], [7.359, 6.657, 11.172], [3.123, 10.304, 0.865], [5.075, 1.681, 4.73], [5.484, 7.257, 2.133], [4.278, 13.507, 6.615], [12.015, 11.649, 5.502]], "S": [[13.437, 3.108, 2.996], [11.881, 0.737, 10.953], [7.173, 8.168, 1.12], [10.773, 1.301, 1.102], [6.57, 11.566, 13.337], [8.75, 0.111, 3.719], [3.252, 10.342, 11.996], [13.564, 11.722, 12.718], [0.637, 9.442, 9.713], [3.139, 3.046, 4.431], [4.895, 0.127, 10.631], [11.529, 9.498, 4.901], [5.719, 8.069, 4.27], [2.848, 13.513, 13.571], [10.116, 3.618, 9.804], [4.172, 5.921, 6.42], [7.121, 5.819, 9.012], [10.27, 11.273, 12.449], [5.722, 5.568, 12.127], [10.964, 1.105, 7.283], [12.416, 9.178, 1.308], [9.248, 8.38, 7.71], [4.614, 11.36, 5.126], [0.326, 2.591, 8.503], [3.326, 11.808, 8.241], [2.556, 3.588, 1.037], [1.487, 13.454, 5.419], [9.367, 6.752, 4.781], [12.949, 3.34, 12.967], [12.185, 12.599, 3.384], [11.42, 4.128, 5.457], [8.198, 10.365, 5.367], [0.525, 6.323, 8.235], [9.299, 6.209, 12.061], [0.007, 12.463, 8.632]], "Se": [[10.031, 11.445, 8.955], [12.566, 6.849, 11.469], [1.559, 10.196, 3.809], [5.084, 0.595, 2.598], [5.607, 4.923, 2.262], [5.606, 9.279, 7.939], [8.445, 3.414, 3.233], [4.056, 2.418, 7.955], [2.599, 2.924, 11.407], [9.357, 10.417, 2.076], [10.948, 5.386, 1.573], [0.117, 6.706, 3.713], [7.969, 2.945, 7.007], [5.877, 2.312, 13.466], [2.655, 6.894, 11.129], [6.692, 13.106, 7.481], [7.294, 8.986, 10.94], [3.255, 7.701, 1.257], [8.279, 0.54, 11.376]]}}, "structure_relaxed_by_dft": {"cubic_cell_side_angstrom": 13.573, "positions_angstrom": {"Ge": [[2.551, 7.078, 3.919], [11.064, 1.218, 3.494], [7.155, 7.503, 7.446], [8.747, 12.087, 0.388], [0.176, 4.731, 1.171], [5.825, 9.257, 13.063], [1.216, 12.941, 3.074], [6.708, 3.696, 4.905], [9.876, 12.69, 6.455], [12.446, 7.869, 9.46], [0.01, 4.176, 5.074], [4.14, 1.319, 12.352], [10.197, 12.798, 10.758], [6.12, 6.155, 5.565], [0.839, 11.484, 6.239], [7.895, 11.546, 3.502], [10.088, 4.93, 3.767], [10.843, 3.42, 0.069], [1.831, 1.922, 2.685], [12.995, 8.86, 3.349], [6.72, 12.154, 10.91], [12.507, 0.868, 8.66], [8.316, 0.851, 1.514], [5.416, 11.559, 2.869], [0.695, 9.84, 0.291], [1.626, 8.842, 11.734], [3.215, 4.734, 2.861], [1.994, 12.99, 9.509], [10.654, 6.436, 6.732], [6.204, 1.82, 9.239], [9.075, 4.745, 8.05], [2.13, 7.858, 8.693], [2.265, 1.846, 9.311], [0.735, 5.334, 10.529], [6.355, 10.991, 6.429], [9.126, 3.958, 11.725], [6.575, 3.489, 11.48], [1.996, 12.219, 11.884], [9.879, 9.063, 9.996], [3.553, 8.243, 6.479], [7.353, 6.658, 11.143], [2.776, 10.339, 1.706], [5.095, 1.534, 4.669], [5.466, 7.255, 2.172], [4.242, 13.475, 6.643], [12.034, 11.711, 5.291]], "S": [[13.341, 3.041, 2.993], [11.875, 0.722, 10.833], [7.131, 8.178, 1.111], [10.673, 1.322, 1.022], [6.513, 11.58, 13.299], [8.768, 0.104, 3.834], [3.321, 10.407, 11.776], [13.546, 11.636, 12.671], [0.713, 9.491, 9.688], [3.131, 2.941, 4.41], [4.899, 0.145, 10.598], [11.414, 9.573, 4.716], [5.7, 8.004, 4.275], [2.916, 13.459, 13.545], [10.071, 3.512, 9.695], [4.172, 6.009, 6.752], [7.068, 5.76, 9.005], [10.221, 11.285, 12.41], [5.776, 5.543, 12.19], [11.016, 1.128, 7.107], [12.459, 8.819, 1.165], [9.22, 8.346, 7.749], [4.593, 11.289, 5.091], [0.321, 2.634, 8.475], [3.395, 11.834, 8.296], [2.52, 3.438, 1.057], [1.538, 13.499, 5.275], [9.365, 6.766, 4.757], [12.98, 3.345, 13.009], [12.291, 12.729, 3.191], [11.289, 4.053, 5.462], [8.204, 10.302, 5.387], [0.406, 6.365, 8.266], [9.377, 6.226, 11.87], [0.02, 12.487, 8.457]], "Se": [[10.106, 11.365, 8.861], [12.71, 6.817, 11.63], [1.522, 9.886, 3.842], [5.017, 0.419, 2.539], [5.493, 4.911, 2.17], [5.504, 9.244, 8.004], [8.363, 3.52, 3.09], [4.091, 2.407, 7.901], [2.669, 2.945, 11.381], [9.408, 10.494, 2.02], [11.016, 5.394, 1.593], [0.099, 6.65, 4.189], [7.895, 2.963, 6.918], [5.943, 2.273, 13.493], [2.918, 6.97, 10.906], [6.697, 13.075, 7.463], [7.273, 8.977, 10.931], [3.211, 7.756, 1.387], [8.286, 0.519, 11.2]]}}, "run_times": ["melt and quench on a learned NEP in LAMMPS, and an anneal on PET-MAD-S 1.6, 6 runs (100 atoms): 1,244 to 1,443 s each on 4 vCPUs (AMD EPYC).", "r²SCAN+rVV10 relaxation in VASP, 6 runs (100 atoms): 300 to 967 s each on 16 vCPUs (AMD EPYC, Intel Xeon).", "r²SCAN response to a field in VASP, with no result: 3,271 s on 16 vCPUs (Intel Xeon).", "r²SCAN+rVV10 elastic constants in VASP, 6 runs (100 atoms): 712 to 1,506 s each on 16 vCPUs (AMD EPYC).", "HSE06 levels in VASP, 4 runs (100 atoms): 129 to 226 s each on 16 vCPUs (AMD EPYC, Intel Xeon).", "r²SCAN optical spectrum in VASP, 4 runs (100 atoms): 447 to 721 s each on 16 vCPUs (AMD EPYC).", "r²SCAN response to a field in VASP, 3 runs (100 atoms): 2,034 to 2,976 s each on 16 vCPUs (AMD EPYC).", "r²SCAN+rVV10 force constants in VASP, 3 runs (100 atoms): 587 to 1,002 s each on 16 vCPUs (AMD EPYC)."]}